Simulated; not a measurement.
{"formula": "Hf6Zn23Si", "space_group": "Fm-3m", "property": "relaxed structure and formation energy", "method": {"name": "r²SCAN", "program": "dft", "known_error": "On alloys and other crystals with few anions or none in our tests, it missed measured formation enthalpies by 0.05 eV per atom and volumes by 1.5% on average. Its competing phases and elements may have used any of our builds. Put on one zero, their energies agreed within 0.13 meV per atom in nine of ten, but about one magnetic run in fifty ended in another state."}, "notes": ["A learned potential took the relaxation's first steps, and DFT finished it. No distortion of lower symmetry was looked for, except any that an order of spins or orbitals brings, so the crystal may be unstable against one.", "The values with spin–orbit coupling rest on a further run, with no atom moved. All the others leave it out.", "The hull is built from a list of measured and predicted phases of these elements, in the same method. Most of those were relaxed by a learned potential and then loosely by DFT, which in a few left the potential's cell as it was.", "In our tests the cohesive energies of 22 transition metals missed by 0.4 eV per atom on average, and a compound carries its elements' errors in proportion.", "The states at the Fermi level are averaged over about 0.1 eV.", "A label such as Zn1 counts that element's sites, in the structure's order.", "The formation energy is relative to hcp Hf, hcp Zn and diamond Si.", "Our list of phases has no other structure of this formula, so none was compared."], "structure": {"cell": {"a": 12.201}, "sites": [["Hf", "24e", 0.2903, 0, 0], ["Zn", "4a", 0, 0, 0], ["Zn", "24d", 0, 0.25, 0.25], ["Zn", "32f", 0.1227, 0.1227, 0.1227], ["Zn", "32f", 0.3345, 0.3345, 0.3345], ["Si", "4b", 0.5, 0.5, 0.5]], "relaxed_in": "r²SCAN", "before_relaxation": {"source": "a guess, made by putting other elements into another crystal's structure, and relaxing or resizing it with learned potentials", "space_group": "Fm-3m", "cell": {"a": 12.194}, "sites": [["Hf", "24e", 0.2905, 0, 0], ["Zn", "4a", 0, 0, 0], ["Zn", "24d", 0, 0.25, 0.25], ["Zn", "32f", 0.1227, 0.1227, 0.1227], ["Zn", "32f", 0.3342, 0.3342, 0.3342], ["Si", "4b", 0.5, 0.5, 0.5]]}}, "values": {"formation_energy_eV_per_atom": -0.263, "energy_above_hull_meV_per_atom": 0, "cohesive_energy_eV_per_atom": 2.82, "band_gap_eV": 0.0, "states_at_fermi_level_per_eV_per_atom": 0.24, "unenhanced_sommerfeld_coefficient_mJ_per_K2_per_mol_of_atoms": 0.58, "density_g_per_cm3": 9.52, "volume_Å3_per_atom": 15.14, "magnetic_order": "none", "formation_energy_with_spin_orbit_eV_per_atom": -0.262, "band_gap_with_spin_orbit_eV": 0.0, "states_at_fermi_level_with_spin_orbit_per_eV_per_atom": 0.25, "dimensions_of_bonding": 3, "is_polar": false, "nearest_neighbours_Å": {"Zn–Zn": 2.49, "Hf–Si": 2.56}, "neighbours": {"Hf": "1 Si at 2.56 Å and 12 Zn (4 at 2.91, 4 at 2.94 and 4 at 3.09 Å)", "Zn1": "8 Zn at 2.59 Å [cube]", "Zn2": "8 Zn (4 at 2.49 and 4 at 2.66 Å) and 4 Hf at 3.09 Å [icosahedron]", "Zn3": "10 Zn at 2.59 to 3.00 Å and 3 Hf at 2.94 Å", "Zn4": "9 Zn (3 at 2.49, 3 at 2.69 and 3 at 2.92 Å) and 3 Hf at 2.91 Å [icosahedron]", "Si": "6 Hf at 2.56 Å [octahedron]"}, "shortest_distances_of_other_pairs_Å": {"Zn–Si": 3.5, "Hf–Hf": 3.62}, "lowest_mixture_of_other_formulas": [{"formula": "Hf6Zn23", "space_group": "Fm-3m", "share_of_atoms": 0.491, "formation_energy_eV_per_atom": -0.219, "structure_is_from": "Alexandria"}, {"formula": "Hf5Zn39", "space_group": "C2/m", "share_of_atoms": 0.425, "formation_energy_eV_per_atom": -0.155, "structure_is_by_analogy": true}, {"formula": "Hf3Si2", "space_group": "P4/mbm", "share_of_atoms": 0.083, "formation_energy_eV_per_atom": -0.843, "structure_is_from": "the Materials Project"}], "energy_above_that_mixture_meV_per_atom": -20}, "notes_on_the_results": {"notes": ["The relaxed crystal is itself among the listed phases, one built by analogy with a form of Zr₆Zn₂₃Si.", "No lower state came from starting with parallel or opposed spins."]}, "run_times": {"relaxation_and_ground_state": ["The learned potential PET-MAD, first guess at the structure, which DFT may not use (30 atoms): 13 s on 4 vCPUs (AMD EPYC).", "r²SCAN single point, 5 runs (30 atoms): from 8 s (4×4×4 k-mesh, light settings) to 14 s (4×4×4 k-mesh, spin-polarised, light settings) on 4 vCPUs (AMD EPYC), summing to 60 s.", "r²SCAN single point, 6 runs: from 9 s (30 atoms, 4×4×4 k-mesh, spin-polarised, light settings) to 35 s (60 atoms, 32 k-points, spin-polarised, light settings) on 16 vCPUs, summing to 1.9 min.", "r²SCAN relaxation (30 atoms, 5×5×5 k-mesh, 4 steps): 9 s on 16 vCPUs (AMD EPYC).", "r²SCAN single point with band energies (30 atoms, 5×5×5 k-mesh, bands at 29 k-points): 14 s on 16 vCPUs (AMD EPYC).", "r²SCAN single point with density of states (30 atoms, 4×4×4 k-mesh, 8×8×8 k-mesh for the density of states): 20 s on 16 vCPUs (Intel Xeon).", "r²SCAN+SOC single point with density of states (30 atoms, 4×4×4 k-mesh, 8×8×8 k-mesh for the density of states): 85 s on 16 vCPUs (Intel Xeon).", "Together these used 69 vCPU-minutes."]}}